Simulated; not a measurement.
{"formula": "La3Y13O24", "space_group": "C2", "property": "refractive index and optical absorption", "method": {"name": "r²SCAN by independent particles, moved to HSE06's gap, without excitons, local fields, phonons or spin–orbit coupling", "program": "dft", "known_error": "In our tests on 54 crystals with direct gaps over 1.2 eV, it missed the refractive index measured below the gap by 3% on average, while Abbe numbers were about a quarter too high, and absorption near the edge was often only half the measured."}, "notes": ["r²SCAN misplaces the f levels of La, so the transitions from or to them are unreliable.", "The remaining notes are on the crystal's structure and ground state.", "The gap in r²SCAN is typically 20 to 30% too narrow, by our tests."], "values": {"refractive_index_at_long_wavelengths": 1.9, "electronic_permittivity": 3.62, "refractive_index_at_589_nm": 1.93, "birefringence_at_long_wavelengths": 0.004, "birefringence_at_589_nm": 0.004, "abbe_number": 42, "onset_of_direct_absorption_at_1_per_μm_eV": 5.42, "onset_above_band_gap_eV": 0.2, "onset_of_direct_absorption_at_10_per_μm_eV": 6.24, "direct_absorption_at_589_nm_per_μm": 0, "efficiency_of_an_ideal_solar_cell_0.5_μm_thick_by_direct_absorption_percent": 0.0}, "structure": {"cell": {"a": 15.157, "b": 10.759, "c": 10.746, "beta": 134.78}, "sites": [["La", "2a", 0, 0, 0], ["La", "4c", 0.2199, 0.5264, 0.9707], ["Y", "2a", 0, 0.4899, 0], ["Y", "2b", 0, 0.0599, 0.5], ["Y", "2b", 0, 0.5624, 0.5], ["Y", "4c", 0.0048, 0.7742, 0.2538], ["Y", "4c", 0.0065, 0.2806, 0.2618], ["Y", "4c", 0.2191, 0.0282, 0.4716], ["Y", "4c", 0.2476, 0.7792, 0.7123], ["Y", "4c", 0.2492, 0.2751, 0.7792], ["O", "4c", 0.0971, 0.406, 0.7005], ["O", "4c", 0.0968, 0.6467, 0.9926], ["O", "4c", 0.098, 0.9076, 0.4873], ["O", "4c", 0.1056, 0.153, 0.2232], ["O", "4c", 0.1229, 0.1422, 0.771], ["O", "4c", 0.1275, 0.9043, 0.9759], ["O", "4c", 0.1298, 0.636, 0.478], ["O", "4c", 0.131, 0.4204, 0.2822], ["O", "4c", 0.1329, 0.3649, 0.0162], ["O", "4c", 0.134, 0.6855, 0.7497], ["O", "4c", 0.1421, 0.1761, 0.5242], ["O", "4c", 0.1487, 0.8749, 0.2736]], "relaxed_in": "r²SCAN", "starting_structure": "a guess, made by putting other elements into another crystal's structure, and relaxing or resizing it with learned potentials"}, "ground_state": {"method": "r²SCAN", "program": "dft", "energy_above_hull_meV_per_atom": 17, "magnetic_order": "none"}, "notes_on_the_results": {"notes": ["Every transition is moved up by 1.03 eV, which makes the least direct gap 5.38 eV, as in HSE06. The band gap in HSE06 is 5.22 eV, and without phonons nothing is absorbed between the two.", "The transition across r²SCAN's least direct gap, at Γ, is allowed: its Kane energy 2|p|²/m is 1.24 eV, as a mean over polarisations. That is summed over the 2 transitions within about 0.03 eV of the lowest.", "Some polarisation reaches 1 per μm at 5.38 eV, and at 5.48 eV all of them do, a spread of 0.10 eV. The first polarisation lies along b and the last at 63° from a, 90° apart.", "Up to 12 eV, the mean ε₂, smoothed, has a peak of 5.6 at 11.0 eV.", "The onsets share the error of HSE06's gap. In our tests on crystals other than halides to which it gave 4 to 6 eV, HSE06 missed 14 measured band gaps by 0.4 eV on average, nearly always too narrow, and 28 edges of absorption by as much, either way."]}, "run_times": {"this_property": ["HSE06 single point with band energies (40 atoms, 2×2×2 k-mesh, bands at 1 k-point): 91 s on 16 vCPUs (Intel Xeon).", "r²SCAN single point with independent-particle optics, 2 runs (40 atoms, 3×3×3 k-mesh): 47 s (1 k-point for the optics, 173 empty bands) and 19 min (229 empty bands) on 16 vCPUs (AMD EPYC).", "Together these used 5.7 vCPU-hours."]}}